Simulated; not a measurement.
{"formula": "Y4Rh3Ag", "space_group": "P4/mmm", "property": "optical response and colour of a metal", "method": {"name": "r²SCAN", "program": "dft", "known_error": "In our tests on 21 metals, its reflectance near 633 nm missed the measured one by 4 percentage points in the median, but by 19 to 28 in copper, TiN and AuAl₂, and in an earlier test by 38 in VN."}, "notes": ["The spectrum is that of independent particles, without local fields or spin–orbit coupling. The free electrons' damping isn't calculated, but taken as 0.1 eV. The transitions between bands are smeared by 0.1 eV, and their lifetimes, which would smooth peaks and dips, are left out.", "A reflectance is a flat surface's at normal incidence, and the colour is that of its mirror reflection in daylight. They and ε are means over polarisations. The film is free-standing and has that mean ε, and the sunlight is AM1.5G. The sphere is far smaller than the wavelength, and a value for a range is a mean over photon energy.", "The lowest plasmon is taken as the first energy at which ε₁ rises through zero with an ε₂ under 2, or under 5 if that zero is sharp. The strongest peak of energy loss can lie far higher. Over 8 eV ε₁ often grazes zero, so the plasmon can be many eV wide, and another zero could have counted. Its energy hasn't been tested against measurement."], "values": {"unscreened_plasma_energy_of_free_electrons_eV": 4.63, "least_unscreened_plasma_energy_over_polarisations_eV": 4.28, "polarisation_of_plasmon_and_onset": "across c", "lowest_plasmon_eV": 11.53, "interband_onset_eV": null, "reflectance_percent": {"450 nm": 35, "550 nm": 45, "633 nm": 56, "650 nm": 59}, "permittivity_at_633_nm": {"ε1": -5.9, "ε2": 8.7}, "interband_ε2": {"0.5 eV": 59, "0.75 eV": 40, "1 eV": 31, "1.25 eV": 20, "1.5 eV": 16, "2 eV": 8.2, "3 eV": 8.8, "5 eV": 8.9}, "plasmonic_quality_−ε1/ε2_at_633_nm": 0.68, "colour_CIELAB": {"L*": 73, "a*": 8, "b*": 13, "C*": 15}, "sunlight_absorbed_by_an_opaque_piece_percent": 39, "daylight_through_a_10_nm_film_percent": 49, "width_of_hyperbolic_range_eV": 0.0, "absorption_of_a_small_sphere_in_water_um2_per_um3": {"400 to 700 nm": 26, "700 to 1350 nm": 6.1}, "mean_interband_ε2_from_800_to_2500_nm": 31}, "structure": {"cell": {"a": 3.426, "c": 14.257}, "sites": [["Y", "2g", 0, 0, 0.1201], ["Y", "2g", 0, 0, 0.3586], ["Rh", "1c", 0.5, 0.5, 0], ["Rh", "2h", 0.5, 0.5, 0.2427], ["Ag", "1d", 0.5, 0.5, 0.5]], "relaxed_in": "r²SCAN", "starting_structure": "a guess, made by putting other elements into another crystal's structure, and relaxing or resizing it with learned potentials"}, "ground_state": {"method": "r²SCAN", "program": "dft", "energy_above_hull_meV_per_atom": 0, "magnetic_order": "none"}, "notes_on_the_results": {"notes": ["The free electrons' plasma energy is 4.63 eV (4.8 across c and 4.3 along c). The plasmon is given for light polarised across c, where the crystal conducts best. That polarisation's ε₁ first rises through zero at 2.27 eV, but with an ε₂ of 7.3 that is too damped to count as a plasmon. The lowest zero that is sharp, or has little loss, is the plasmon at 11.53 eV.", "Up to 8 eV, the mean ε₂ of the transitions between bands has a local peak of 11 at 4.5 eV. For light polarised across c, the ε₂ of the transitions between bands is already over 1 at 0.3 eV, the lowest energy that is looked at, so no onset is given. A clear window, in which it stays under 1 just above the plasmon, is looked for only where the plasmon lies under 5 eV.", "At 633 nm, by axis, ε is −3.5 + 7.5i across c and −11 + 11i along c. Depending on the polarisation, it reflects 50% across c and 69% along c, a contrast of 19 points.", "Between 0.5 and 5 eV, a small sphere of it in water absorbs with its most prominent peak at 2.31 eV, where its cross-section for each volume is 33 μm² per μm³ and ε is −3.7 + 5.2i for the polarisation that absorbs most. By 5 eV that cross-section has risen further, to 53. The sphere's plasmon needs ε₁ near −3.5 and a small ε₂.", "From 5.13 eV to 5.38 eV, ε₁ is negative for one polarisation and positive for another, and that is the widest of several such stretches. But to count as hyperbolic it has to be larger in size than ε₂ in both, and no such range is 0.05 eV wide. Within that stretch it comes nearest at 5.30 eV, where ε is −0.91 + 9.9i across c and 0.81 + 8.8i along c."]}, "run_times": {"this_property": ["r²SCAN single point with independent-particle optics (8 atoms, 324 k-points, 84 empty bands): 21 min on 4 vCPUs (AMD EPYC)."]}}